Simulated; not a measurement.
{"formula": "C8H13N3O5", "space_group": "P2_1", "property": "spin–orbit splittings at the band edges", "method": {"name": "r²SCAN with spin–orbit coupling", "program": "dft", "known_error": "In our tests on 11 semiconductors with no atom heavier than tellurium, r²SCAN's split-off energies were typically 5% under the measured ones (in Carrier and Wei, arXiv:cond-mat/0403409), while its gaps are usually too narrow, and its spin splittings have had only one test against measurement (Sakano et al., arXiv:1205.3005)."}, "notes": ["The bands, and so the gap, were made self-consistent with spin–orbit coupling, with no atom moved.", "Coordinates of k are in the reciprocal axes of the conventional cell.", "The remaining notes are on the crystal's structure and ground state.", "In a crystal of molecules, the gap in r²SCAN+rVV10 was typically 35 to 45% narrower than by G₀W₀ in our tests."], "values": {"r²SCAN_gap_without_the_coupling_eV": 5.09, "r²SCAN_gap_with_the_coupling_eV": 5.09, "valence_top_at": "zone-boundary point k = (0.5, 0, 0)", "conduction_bottom_at": "Γ", "valence_spin_splitting_meV": 0, "valence_spin_splitting_coefficient_α_eV_Å": "under 0.05", "conduction_spin_splitting_meV": 0, "conduction_spin_splitting_coefficient_α_eV_Å": "under 0.05"}, "structure": {"cell": {"a": 9.516, "b": 5.409, "c": 9.891, "beta": 107.26}, "sites": [["C", "2a", 0.075, 0, 0.1663], ["C", "2a", 0.1789, 0.42, 0.4769], ["C", "2a", 0.2299, 0.1028, 0.0101], ["C", "2a", 0.262, 0.3274, 0.624], ["C", "2a", 0.2807, 0.5762, 0.419], ["C", "2a", 0.2806, 0.7697, 0.1939], ["C", "2a", 0.3266, 0.5471, 0.7183], ["C", "2a", 0.4248, 0.6887, 0.6494], ["H", "2a", -0.0067, 0.7735, 0.2965], ["H", "2a", 0.0853, 0.531, 0.484], ["H", "2a", 0.1377, 0.2637, 0.4065], ["H", "2a", 0.1331, 0.095, 0.9182], ["H", "2a", 0.1941, 0.0138, 0.6928], ["H", "2a", 0.1615, 0.6535, 0.796], ["H", "2a", 0.2577, 0.2948, 0.0402], ["H", "2a", 0.3215, 0.0122, -0.0146], ["H", "2a", 0.3537, 0.2093, 0.6188], ["H", "2a", 0.3691, 0.4625, 0.4013], ["H", "2a", 0.3927, 0.4816, 0.8225], ["H", "2a", 0.4703, 0.8523, 0.7114], ["H", "2a", 0.515, 0.5685, 0.6415], ["O", "2a", 0.0267, 0.6439, 0.8862], ["O", "2a", 0.1667, 0.1903, 0.6824], ["O", "2a", 0.2144, 0.7121, 0.7306], ["O", "2a", 0.344, 0.7756, 0.5114], ["O", "2a", 0.395, 0.6885, 0.18], ["N", "2a", 0.0869, 0.8417, 0.2756], ["N", "2a", 0.2002, 0.9687, 0.125], ["N", "2a", 0.2041, 0.6789, 0.2829]], "relaxed_in": "r²SCAN+rVV10", "starting_structure": "a measured one from the Crystallography Open Database"}, "ground_state": {"method": "r²SCAN+rVV10", "program": "dft", "energy_above_hull_meV_per_atom": 217, "magnetic_order": "none"}, "notes_on_the_results": {"notes": ["Without the coupling, neither edge is a threefold level that lies clear of the other bands, so no split-off energy is given.", "Spins at the valence edge: the band's two branches lie within 1 meV of each other. Near the zone-boundary point k = (0.5, 0, 0) they have no splitting that is linear in k, or one with a coefficient under 0.05 eV Å.", "Spins at the conduction edge: the band's two branches lie within 1 meV of each other. Near Γ they have no splitting that is linear in k, or one with a coefficient under 0.05 eV Å.", "The remaining notes are on the crystal's structure and ground state.", "Its volume ends 6% smaller than in the measured structure from which it began. The calculation leaves out thermal and zero-point expansion."]}, "run_times": {"this_property": ["r²SCAN single point, 2 runs (58 atoms): 10 s (24 k-points) and 20 s (80 k-points) on 16 vCPUs (AMD EPYC).", "r²SCAN single point with band energies, 2 runs (58 atoms, 24 k-points): 14 s (bands at 16 k-points) and 28 s (bands at 73 k-points) on 16 vCPUs (AMD EPYC).", "r²SCAN+SOC single point with band energies (58 atoms, 24 k-points, with a search for the band edges over many further k-points): 1.8 min on 16 vCPUs (AMD EPYC).", "Together these used 48 vCPU-minutes."]}}